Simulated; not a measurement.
{"formula": "(N2H6)(AsF3)F2", "space_group": "Ama2", "property": "spin–orbit splittings at the band edges", "method": {"name": "r²SCAN with spin–orbit coupling", "program": "dft", "known_error": "In our tests on 11 semiconductors with no atom heavier than tellurium, r²SCAN's split-off energies were typically 5% under the measured ones (in Carrier and Wei, arXiv:cond-mat/0403409), while its gaps are usually too narrow, and its spin splittings have had only one test against measurement (Sakano et al., arXiv:1205.3005)."}, "notes": ["The bands, and so the gap, were made self-consistent with spin–orbit coupling, with no atom moved.", "Coordinates of k are in the reciprocal axes of the conventional cell.", "The remaining notes are on the crystal's structure and ground state.", "In a crystal of molecules, the gap in r²SCAN+rVV10 was typically 35 to 45% narrower than by G₀W₀ in our tests."], "structure": {"cell": {"a": 14.703, "b": 7.925, "c": 4.274}, "sites": [["As", "4b", 0.25, 0.2504, 0], ["N", "8c", 0.0489, 0.0046, 0.2285], ["H", "8c", 0.0675, 0.1328, 0.2291], ["H", "8c", 0.0714, 0.4415, 0.9327], ["H", "8c", 0.0726, 0.4415, 0.5265], ["F", "4b", 0.25, 0.4353, 0.7692], ["F", "8c", 0.0865, 0.3318, 0.2242], ["F", "8c", 0.1662, 0.1564, 0.7657]], "relaxed_in": "r²SCAN+rVV10", "starting_structure": "a measured one from the Crystallography Open Database"}, "values": {"r²SCAN_gap_without_the_coupling_eV": 5.6, "r²SCAN_gap_with_the_coupling_eV": 5.59, "valence_top_at": "zone-boundary point k = (0.5, 0.5, 0.5)", "conduction_bottom_at": "zone-boundary point k = (0, 1, 0)", "valence_spin_splitting_meV": 0, "valence_spin_splitting_coefficient_α_eV_Å": "under 0.05", "conduction_spin_splitting_meV": 0, "conduction_spin_splitting_coefficient_α_eV_Å": 0.13}, "ground_state": {"method": "r²SCAN+rVV10", "program": "dft", "energy_above_hull_meV_per_atom": 90, "magnetic_order": "none"}, "notes_on_the_results": {"notes": ["Without the coupling, neither edge is a threefold level that lies clear of the other bands, so no split-off energy is given.", "Spins at the valence edge: the band's two branches lie within 1 meV of each other. Near the zone-boundary point k = (0.5, 0.5, 0.5) they have no splitting that is linear in k, or one with a coefficient under 0.05 eV Å. The fit gives about 0.038, which is too small to be resolved here.", "Spins at the conduction edge: the band's two branches lie within 1 meV of each other. Near the zone-boundary point k = (0, 1, 0) they part by 2αk, with a linear coefficient α of 0.13 eV Å along [0 1 0] and next to nothing across it. The spins keep mostly to one axis, along [1 0 0]. Their component along it makes up 100% of their squared length, with each direction of k weighted by its splitting squared. Rashba's pattern makes up 54% of the spins' squared length, with the same weights.", "The remaining notes are on the crystal's structure and ground state.", "Its volume ends 10% smaller than in the measured structure from which it began. The calculation leaves out thermal and zero-point expansion.", "The crystal's relaxation began in space group Pnn2 with 56 atoms in the primitive cell, and ended within 0.03 Å of the higher symmetry of space group Ama2."]}, "run_times": {"this_property": ["r²SCAN single point (28 atoms, 48 k-points): 28 s on 4 vCPUs (Intel Xeon).", "r²SCAN single point (28 atoms, 160 k-points): 19 s on 16 vCPUs (Intel Xeon).", "r²SCAN single point with band energies, 2 runs (28 atoms, 48 k-points): 15 s (bands at 24 k-points) and 22 s (bands at 83 k-points) on 16 vCPUs (Intel Xeon).", "r²SCAN+SOC single point with band energies (28 atoms, 48 k-points, with a search for the band edges over many further k-points): 55 s on 16 vCPUs (Intel Xeon).", "Together these used 31 vCPU-minutes."]}}